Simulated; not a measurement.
{"formula": "LiCaMnCl5", "space_group": "C2/c", "property": "refractive index and optical absorption", "method": {"name": "r²SCAN+U+rVV10 by independent particles, moved to HSE06's gap, without excitons, local fields, phonons or spin–orbit coupling", "program": "dft", "known_error": "We have no test on magnets, and in our tests on 54 other crystals with direct gaps over 1.2 eV, it missed the refractive index measured below the gap by 3% on average."}, "notes": ["In a magnet one shift for all transitions is crude, and those within an ion's own shell, which colour many such crystals, are missing.", "The onsets share the error of HSE06's gap. We have no test on such salts of divalent manganese, and in our tests on ten ionic halides without moments, to which it gave 4 to 6 eV, HSE06 was 1.1 to 2.6 eV narrower than the measured band gap.", "The remaining notes are on the crystal's structure and ground state.", "In our tests on five chlorides and bromides, the gap in r²SCAN with a U was up to 1.5 eV too narrow.", "r²SCAN+U+rVV10 can choose the wrong magnetic order, or give one to a crystal that really has none."], "caution": "The crystal's structure or ground state is in some doubt; see the notes after the results.", "values": {"refractive_index_at_long_wavelengths": 1.61, "electronic_permittivity": 2.58, "refractive_index_at_589_nm": 1.63, "refractive_index_at_589_nm_by_polarisation": {"at 19° from a": 1.61, "along b": 1.63, "at 11° from c": 1.64}, "birefringence_at_long_wavelengths": 0.028, "birefringence_at_589_nm": 0.03, "abbe_number": 43, "onset_of_direct_absorption_at_1_per_μm_eV": 6.09, "onset_above_band_gap_eV": 0.15, "onset_of_direct_absorption_at_10_per_μm_eV": 6.73, "direct_absorption_at_589_nm_per_μm": 0, "efficiency_of_an_ideal_solar_cell_0.5_μm_thick_by_direct_absorption_percent": 0.0}, "structure": {"cell": {"a": 10.189, "b": 10.222, "c": 10.114, "beta": 119.79}, "sites": [["Li", "4e", 0, 0.3063, 0.25], ["Ca", "4a", 0, 0, 0], ["Mn", "4e", 0, 0.6293, 0.25], ["Cl", "4e", 0, 0.0818, 0.25], ["Cl", "8f", 0.0316, 0.2613, 0.9686], ["Cl", "8f", 0.194, 0.4639, 0.3341]], "relaxed_in": "r²SCAN+U+rVV10 (U = 1.7 eV on Mn)", "starting_structure": "a calculated one from the Alexandria database"}, "ground_state": {"method": "r²SCAN+U+rVV10", "program": "dft", "energy_above_hull_meV_per_atom": 99, "magnetic_order": "antiferromagnetic", "kind_of_order_is_decided_in_this_method": false}, "notes_on_the_results": {"notes": ["Every transition is moved up by 0.87 eV, which makes the least direct gap 5.94 eV, as in HSE06. That is also its band gap.", "The transition across r²SCAN+U+rVV10's least direct gap, at Γ, is weak: its Kane energy 2|p|²/m is 0.24 eV, as a mean over polarisations. The first transition at that point whose mean Kane energy is 1 eV or more lies 1.40 eV higher.", "The polarisations' onsets lie close together: their spread, from where one reaches 1 per μm to where all do, is 0.06 eV.", "Up to 13 eV, the mean ε₂, smoothed by 0.1 eV, has peaks of 2.1 at 7.1 eV, 1.7 at 7.7 eV, 3.5 at 9.3 eV and 3.5 at 10.2 eV.", "The remaining notes are on the crystal's structure and ground state.", "The magnetic order is undecided, since the lowest states are too close to rank with confidence.", "The gap depends on the order: in r²SCAN+U+rVV10 and on the same k-points, another state, with a net moment of 5.0 μB per formula unit, has a gap that is 0.07 eV narrower."]}, "run_times": {"this_property": ["HSE06 single point with band energies (16 atoms, 18 k-points, bands at 4 k-points, spin-polarised): 60 s on 16 vCPUs (Intel Xeon).", "r²SCAN+U+rVV10 single point with independent-particle optics (16 atoms, 75 k-points, 164 bands, k·p interpolation between the k-points, spin-polarised): 60 s on 16 vCPUs (AMD EPYC).", "r²SCAN+U+rVV10 single point with independent-particle optics (16 atoms, 75 k-points, 1 k-point for the optics, 65 empty bands, spin-polarised): 41 s on 16 vCPUs (AMD EPYC).", "Together these used 43 vCPU-minutes."]}}